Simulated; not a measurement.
{"series": "Fluorite oxides with 2 Ce on cation sites, in a cell of 32 formula units, as a (001) film at 0% strain", "what_changes": "the host", "about": "These values are gathered from the members' own records, and the series may have further members that aren't given here. A pair of members is compared in the methods that have both. The methods disagree on it if two put it in opposite orders, each by more than any stated margin, and it's otherwise too close to tell if one is within that margin. Signs are counted likewise. A percentage is null where the mean size is within the margin. Agreement between methods doesn't show that they're right.", "quantities": [{"quantity": "the monoclinic (P2₁/c) phase's energy over that of the polar phase in the film's named orientation, in meV per formula unit", "methods_and_checks": ["DFT, from structures that the learned potential PET-MAD proposed. Each semilocal functional has its own relaxations, and any other method is a single point on those of r²SCAN+rVV10. A film is a bulk cell, strained from its own composition's stress-free polar phase. This phase takes its lowest orientation on that plane in r²SCAN+rVV10, while the polar one that it's set against isn't turned. The other methods mostly keep that orientation, which needn't be their lowest. The nearest checks against measurements follow, for r²SCAN+rVV10. The tetragonal phase's energy over the monoclinic's at 0 K, against the heats of that change in hot HfO2 and ZrO2: 28% too high on 2 values (mark 30%); the change is 98% off. This missed our marks. Whether the dopants with which one lab found a high remanent polarisation (Y, La, Sr, Ba, Nd, Sm and Er) favour polar over monoclinic HfO2, at 6.25%, more than those with a low one (Al, Ga, In, Mg, Co and Ni): 42 of 42 pairs go the right way. This met our marks. The order within either group wasn't tested. Which way HfO2's phases move with more Y, Sr, Ba, Mg or Ce, against experiment: 5 of 6 go the right way. This met our marks. The wrong one is Mg's."], "members": [{"member": "Hf0.5Zr0.5O2", "r²SCAN+rVV10": -19.1, "r²SCAN": -33.4, "PBEsol": -36.1, "LDA": -24.0, "HSE06": -42.3}, {"member": "HfO2", "r²SCAN+rVV10": -22.3, "r²SCAN": -37.1, "PBEsol": -38.9, "LDA": -27.6, "HSE06": -43.9}, {"member": "ZrO2", "r²SCAN+rVV10": -16.3, "r²SCAN": -29.8, "PBEsol": -33.8, "LDA": -20.8, "HSE06": -40.9}], "agreement": {"margin": 2.0, "all methods": {"on_each_member's_sign": {"agree": 3, "disagree": 0}, "on_each_pair's_order": {"agree": 1, "disagree": 0, "too_close_to_tell": 2}}, "r²SCAN against r²SCAN+rVV10": {"on_each_member's_sign": {"agree": 3, "disagree": 0}, "on_each_pair's_order": {"agree": 3, "disagree": 0}, "mean_difference": -14.2, "mean_absolute_difference_as_percent_of_the_mean_size": 73.8, "mean_absolute_difference_in_changes_between_members_as_percent_of_their_mean_size": 21.7}, "PBEsol against r²SCAN+rVV10": {"on_each_member's_sign": {"agree": 3, "disagree": 0}, "on_each_pair's_order": {"agree": 3, "disagree": 0}, "mean_difference": -17.0, "mean_absolute_difference_as_percent_of_the_mean_size": 88.6, "mean_absolute_difference_in_changes_between_members_as_percent_of_their_mean_size": 15.0}, "LDA against r²SCAN+rVV10": {"on_each_member's_sign": {"agree": 3, "disagree": 0}, "on_each_pair's_order": {"agree": 3, "disagree": 0}, "mean_difference": -4.9, "mean_absolute_difference_as_percent_of_the_mean_size": 25.5, "mean_absolute_difference_in_changes_between_members_as_percent_of_their_mean_size": 13.3}, "HSE06 against r²SCAN+rVV10": {"on_each_member's_sign": {"agree": 3, "disagree": 0}, "on_each_pair's_order": {"agree": 1, "disagree": 0, "too_close_to_tell": 2}, "mean_difference": -23.1, "mean_absolute_difference_as_percent_of_the_mean_size": 120.3, "mean_absolute_difference_in_changes_between_members_as_percent_of_their_mean_size": 50.0}}}, {"quantity": "the tetragonal (P4₂/nmc) phase's energy over that of the polar phase in the film's named orientation, in meV per formula unit", "methods_and_checks": ["DFT, from structures that the learned potential PET-MAD proposed. Each semilocal functional has its own relaxations, and any other method is a single point on those of r²SCAN+rVV10. A film is a bulk cell, strained from its own composition's stress-free polar phase. This phase takes its lowest orientation on that plane in r²SCAN+rVV10, while the polar one that it's set against isn't turned. The other methods mostly keep that orientation, which needn't be their lowest. The nearest checks against measurements follow, for r²SCAN+rVV10. The tetragonal phase's energy over the monoclinic's at 0 K, against the heats of that change in hot HfO2 and ZrO2: 28% too high on 2 values (mark 30%); the change is 98% off. This missed our marks. Whether the dopants with which one lab found a high remanent polarisation (Y, La, Sr, Ba, Nd, Sm and Er) favour polar over monoclinic HfO2, at 6.25%, more than those with a low one (Al, Ga, In, Mg, Co and Ni): 42 of 42 pairs go the right way. This met our marks. The order within either group wasn't tested. Which way HfO2's phases move with more Y, Sr, Ba, Mg or Ce, against experiment: 5 of 6 go the right way. This met our marks. The wrong one is Mg's."], "members": [{"member": "Hf0.5Zr0.5O2", "note": "Its own record lists a doubt. In r²SCAN, the tetragonal phase relaxed to a structure nearer to the monoclinic phase.", "r²SCAN+rVV10": 47.3, "PBEsol": 43.7, "LDA": 34.9, "HSE06": 47.8}, {"member": "HfO2", "note": "Its own record lists a doubt. Of the Hf and Zr that could have eight bonds in the tetragonal cell, fewer keep them in r²SCAN (27%) than in r²SCAN+rVV10 (100%). So that cell has distorted there, and part of the difference between the functionals is one of structure.", "r²SCAN+rVV10": 71.8, "PBEsol": 65.4, "LDA": 59.9, "HSE06": 68.0}, {"member": "ZrO2", "r²SCAN+rVV10": 22.3, "r²SCAN": 25.3, "PBEsol": 21.6, "LDA": 9.4, "HSE06": 27.8}]}, {"quantity": "the best-oriented polar phase's energy over that of the polar phase in the film's named orientation, in meV per formula unit", "methods_and_checks": ["DFT, from structures that the learned potential PET-MAD proposed. Each semilocal functional has its own relaxations, and any other method is a single point on those of r²SCAN+rVV10. A film is a bulk cell, strained from its own composition's stress-free polar phase. This phase takes its lowest orientation on that plane in r²SCAN+rVV10, while the polar one that it's set against isn't turned. The other methods mostly keep that orientation, which needn't be their lowest. The nearest checks against measurements follow, for r²SCAN+rVV10. The tetragonal phase's energy over the monoclinic's at 0 K, against the heats of that change in hot HfO2 and ZrO2: 28% too high on 2 values (mark 30%); the change is 98% off. This missed our marks. Whether the dopants with which one lab found a high remanent polarisation (Y, La, Sr, Ba, Nd, Sm and Er) favour polar over monoclinic HfO2, at 6.25%, more than those with a low one (Al, Ga, In, Mg, Co and Ni): 42 of 42 pairs go the right way. This met our marks. The order within either group wasn't tested. Which way HfO2's phases move with more Y, Sr, Ba, Mg or Ce, against experiment: 5 of 6 go the right way. This met our marks. The wrong one is Mg's."], "members": [{"member": "Hf0.5Zr0.5O2", "r²SCAN+rVV10": 0.0, "r²SCAN": 0.0, "PBEsol": 0.0, "LDA": 0.0, "HSE06": 0.0}, {"member": "HfO2", "r²SCAN+rVV10": 0.0, "r²SCAN": 0.0, "PBEsol": 0.0, "LDA": 0.0, "HSE06": 0.0}, {"member": "ZrO2", "r²SCAN+rVV10": 0.0, "r²SCAN": 0.0, "PBEsol": 0.0, "LDA": 0.0, "HSE06": 0.0}], "agreement": {"margin": 2.0, "all methods": {"on_each_member's_sign": {"agree": 0, "disagree": 0, "too_close_to_tell": 3}, "on_each_pair's_order": {"agree": 0, "disagree": 0, "too_close_to_tell": 3}}, "r²SCAN against r²SCAN+rVV10": {"on_each_member's_sign": {"agree": 0, "disagree": 0, "too_close_to_tell": 3}, "on_each_pair's_order": {"agree": 0, "disagree": 0, "too_close_to_tell": 3}, "mean_difference": 0.0, "mean_absolute_difference_as_percent_of_the_mean_size": null, "mean_absolute_difference_in_changes_between_members_as_percent_of_their_mean_size": null}, "PBEsol against r²SCAN+rVV10": {"on_each_member's_sign": {"agree": 0, "disagree": 0, "too_close_to_tell": 3}, "on_each_pair's_order": {"agree": 0, "disagree": 0, "too_close_to_tell": 3}, "mean_difference": 0.0, "mean_absolute_difference_as_percent_of_the_mean_size": null, "mean_absolute_difference_in_changes_between_members_as_percent_of_their_mean_size": null}, "LDA against r²SCAN+rVV10": {"on_each_member's_sign": {"agree": 0, "disagree": 0, "too_close_to_tell": 3}, "on_each_pair's_order": {"agree": 0, "disagree": 0, "too_close_to_tell": 3}, "mean_difference": 0.0, "mean_absolute_difference_as_percent_of_the_mean_size": null, "mean_absolute_difference_in_changes_between_members_as_percent_of_their_mean_size": null}, "HSE06 against r²SCAN+rVV10": {"on_each_member's_sign": {"agree": 0, "disagree": 0, "too_close_to_tell": 3}, "on_each_pair's_order": {"agree": 0, "disagree": 0, "too_close_to_tell": 3}, "mean_difference": 0.0, "mean_absolute_difference_as_percent_of_the_mean_size": null, "mean_absolute_difference_in_changes_between_members_as_percent_of_their_mean_size": null}}}, {"quantity": "the polar phase's gap, in eV", "methods_and_checks": ["DFT, from structures that the learned potential PET-MAD proposed. Each semilocal functional has its own relaxations, and any other method is a single point on those of r²SCAN+rVV10. A film is a bulk cell, strained from its own composition's stress-free polar phase. The gap counts a defect's level. The nearest checks against measurements follow. The HSE06 gap, against a film of Hf0.5Zr0.5O2: 6% too high on 1 value (mark 10%). This met our marks."], "members": [{"member": "Hf0.5Zr0.5O2", "r²SCAN+rVV10": 2.38, "r²SCAN": 2.33, "PBEsol": 2.09, "LDA": 2.15, "HSE06": 3.99}, {"member": "HfO2", "r²SCAN+rVV10": 2.38, "r²SCAN": 2.34, "PBEsol": 2.09, "LDA": 2.16, "HSE06": 4.01}, {"member": "ZrO2", "r²SCAN+rVV10": 2.37, "r²SCAN": 2.33, "PBEsol": 2.09, "LDA": 2.15, "HSE06": 3.98}], "agreement": {"margin": 0.03, "all methods": {"on_each_member's_sign": {"agree": 3, "disagree": 0}, "on_each_pair's_order": {"agree": 0, "disagree": 0, "too_close_to_tell": 3}}, "r²SCAN against r²SCAN+rVV10": {"on_each_member's_sign": {"agree": 3, "disagree": 0}, "on_each_pair's_order": {"agree": 0, "disagree": 0, "too_close_to_tell": 3}, "mean_difference": -0.0433, "mean_absolute_difference_as_percent_of_the_mean_size": 1.8, "mean_absolute_difference_in_changes_between_members_as_percent_of_their_mean_size": null}, "PBEsol against r²SCAN+rVV10": {"on_each_member's_sign": {"agree": 3, "disagree": 0}, "on_each_pair's_order": {"agree": 0, "disagree": 0, "too_close_to_tell": 3}, "mean_difference": -0.287, "mean_absolute_difference_as_percent_of_the_mean_size": 12.1, "mean_absolute_difference_in_changes_between_members_as_percent_of_their_mean_size": null}, "LDA against r²SCAN+rVV10": {"on_each_member's_sign": {"agree": 3, "disagree": 0}, "on_each_pair's_order": {"agree": 0, "disagree": 0, "too_close_to_tell": 3}, "mean_difference": -0.223, "mean_absolute_difference_as_percent_of_the_mean_size": 9.4, "mean_absolute_difference_in_changes_between_members_as_percent_of_their_mean_size": null}, "HSE06 against r²SCAN+rVV10": {"on_each_member's_sign": {"agree": 3, "disagree": 0}, "on_each_pair's_order": {"agree": 0, "disagree": 0, "too_close_to_tell": 3}, "mean_difference": 1.62, "mean_absolute_difference_as_percent_of_the_mean_size": 68.0, "mean_absolute_difference_in_changes_between_members_as_percent_of_their_mean_size": null}}}, {"quantity": "the barrier to uniform reversal by the tetragonal structure, in meV per formula unit", "methods_and_checks": ["DFT, from structures that the learned potential PET-MAD proposed. Each semilocal functional has its own relaxations, and any other method is a single point on those of r²SCAN+rVV10. A film is a bulk cell, strained from its own composition's stress-free polar phase. A barrier is its top over the starting state, so it leaves out the larger climb from any lower structure on the way. Barriers have no measured values. The nearest checks against measurements follow, for r²SCAN+rVV10. The steepest slope of a uniform reversal's energy against its polarisation, on the route where it's least, against the coercive fields along c of (111) HfO2 films with Ce, Y or Zr: 7.7 times as large on 5 values (mark 50%). This missed our marks. Films switch by nuclei and moving walls."], "members": [{"member": "Hf0.5Zr0.5O2", "r²SCAN+rVV10": 53.1, "r²SCAN": 53.8, "PBEsol": 49.3, "LDA": 46.3, "HSE06": 50.8}, {"member": "HfO2", "note": "Its own record lists a doubt. In r²SCAN the band by the tetragonal structure settled on another way than in r²SCAN+rVV10, so its top (71.5 meV per formula unit) isn't counted as this route's barrier.", "r²SCAN+rVV10": 75.0, "PBEsol": 68.5, "LDA": 66.7, "HSE06": 69.9}, {"member": "ZrO2", "r²SCAN+rVV10": 34.5, "r²SCAN": 33.7, "PBEsol": 33.2, "LDA": 30.0, "HSE06": 33.6}], "agreement": {"margin": 2.0, "all methods": {"on_each_member's_sign": {"agree": 3, "disagree": 0}, "on_each_pair's_order": {"agree": 3, "disagree": 0}}, "PBEsol against r²SCAN+rVV10": {"on_each_member's_sign": {"agree": 3, "disagree": 0}, "on_each_pair's_order": {"agree": 3, "disagree": 0}, "mean_difference": -3.87, "mean_absolute_difference_as_percent_of_the_mean_size": 7.1, "mean_absolute_difference_in_changes_between_members_as_percent_of_their_mean_size": 12.8}, "LDA against r²SCAN+rVV10": {"on_each_member's_sign": {"agree": 3, "disagree": 0}, "on_each_pair's_order": {"agree": 3, "disagree": 0}, "mean_difference": -6.53, "mean_absolute_difference_as_percent_of_the_mean_size": 12.1, "mean_absolute_difference_in_changes_between_members_as_percent_of_their_mean_size": 9.4}, "HSE06 against r²SCAN+rVV10": {"on_each_member's_sign": {"agree": 3, "disagree": 0}, "on_each_pair's_order": {"agree": 3, "disagree": 0}, "mean_difference": -2.77, "mean_absolute_difference_as_percent_of_the_mean_size": 5.1, "mean_absolute_difference_in_changes_between_members_as_percent_of_their_mean_size": 10.4}, "r²SCAN against r²SCAN+rVV10": {"on_each_member's_sign": {"agree": 2, "disagree": 0}, "on_each_pair's_order": {"agree": 1, "disagree": 0}, "mean_difference": -0.05, "mean_absolute_difference_as_percent_of_the_mean_size": 1.7, "mean_absolute_difference_in_changes_between_members_as_percent_of_their_mean_size": 8.1}}}, {"quantity": "the barrier to uniform reversal across the cation planes, in meV per formula unit", "methods_and_checks": ["DFT, from structures that the learned potential PET-MAD proposed. Each semilocal functional has its own relaxations, and any other method is a single point on those of r²SCAN+rVV10. A film is a bulk cell, strained from its own composition's stress-free polar phase. A barrier is its top over the starting state, so it leaves out the larger climb from any lower structure on the way. Barriers have no measured values. The nearest checks against measurements follow, for r²SCAN+rVV10. The steepest slope of a uniform reversal's energy against its polarisation, on the route where it's least, against the coercive fields along c of (111) HfO2 films with Ce, Y or Zr: 7.7 times as large on 5 values (mark 50%). This missed our marks. Films switch by nuclei and moving walls."], "members": [{"member": "Hf0.5Zr0.5O2", "r²SCAN+rVV10": 148.6, "r²SCAN": 162.1, "PBEsol": 152.4, "LDA": 148.3, "HSE06": 181.0}, {"member": "HfO2", "r²SCAN+rVV10": 166.6, "r²SCAN": 180.5, "PBEsol": 168.3, "LDA": 163.4, "HSE06": 196.6}, {"member": "ZrO2", "r²SCAN+rVV10": 132.0, "r²SCAN": 145.5, "PBEsol": 137.5, "LDA": 134.2, "HSE06": 166.5}], "agreement": {"margin": 2.0, "all methods": {"on_each_member's_sign": {"agree": 3, "disagree": 0}, "on_each_pair's_order": {"agree": 3, "disagree": 0}}, "r²SCAN against r²SCAN+rVV10": {"on_each_member's_sign": {"agree": 3, "disagree": 0}, "on_each_pair's_order": {"agree": 3, "disagree": 0}, "mean_difference": 13.6, "mean_absolute_difference_as_percent_of_the_mean_size": 9.1, "mean_absolute_difference_in_changes_between_members_as_percent_of_their_mean_size": 1.2}, "PBEsol against r²SCAN+rVV10": {"on_each_member's_sign": {"agree": 3, "disagree": 0}, "on_each_pair's_order": {"agree": 3, "disagree": 0}, "mean_difference": 3.67, "mean_absolute_difference_as_percent_of_the_mean_size": 2.5, "mean_absolute_difference_in_changes_between_members_as_percent_of_their_mean_size": 11.0}, "LDA against r²SCAN+rVV10": {"on_each_member's_sign": {"agree": 3, "disagree": 0}, "on_each_pair's_order": {"agree": 3, "disagree": 0}, "mean_difference": -0.433, "mean_absolute_difference_as_percent_of_the_mean_size": 1.3, "mean_absolute_difference_in_changes_between_members_as_percent_of_their_mean_size": 15.6}, "HSE06 against r²SCAN+rVV10": {"on_each_member's_sign": {"agree": 3, "disagree": 0}, "on_each_pair's_order": {"agree": 3, "disagree": 0}, "mean_difference": 32.3, "mean_absolute_difference_as_percent_of_the_mean_size": 21.7, "mean_absolute_difference_in_changes_between_members_as_percent_of_their_mean_size": 13.0}}}, {"quantity": "the barrier on the lowest free path found, in meV per formula unit", "methods_and_checks": ["DFT, from structures that the learned potential PET-MAD proposed. Each semilocal functional has its own relaxations, and any other method is a single point on those of r²SCAN+rVV10. A film is a bulk cell, strained from its own composition's stress-free polar phase. A barrier is its top over the starting state, so it leaves out the larger climb from any lower structure on the way. On a free path the rows of atoms needn't reverse in step, so its barrier depends on the cell's size. The main method is r²SCAN+rVV10. The other methods have only the saddle that is highest in the main one. Barriers have no measured values. The nearest checks against measurements follow, for r²SCAN+rVV10. The steepest slope of a uniform reversal's energy against its polarisation, on the route where it's least, against the coercive fields along c of (111) HfO2 films with Ce, Y or Zr: 7.7 times as large on 5 values (mark 50%). This missed our marks. Films switch by nuclei and moving walls."], "members": [{"member": "Hf0.5Zr0.5O2", "r²SCAN+rVV10": 38.8, "r²SCAN": 39.8, "PBEsol": 36.2, "LDA": 38.6, "HSE06": 42.7}, {"member": "HfO2", "r²SCAN+rVV10": 39.2, "r²SCAN": 39.2, "PBEsol": 35.4, "LDA": 37.6, "HSE06": 41.7}, {"member": "ZrO2", "r²SCAN+rVV10": 32.3, "r²SCAN": 31.7, "PBEsol": 31.1, "LDA": 27.6, "HSE06": 31.5}], "agreement": {"margin": 2.0, "all methods": {"on_each_member's_sign": {"agree": 3, "disagree": 0}, "on_each_pair's_order": {"agree": 2, "disagree": 0, "too_close_to_tell": 1}}, "r²SCAN against r²SCAN+rVV10": {"on_each_member's_sign": {"agree": 3, "disagree": 0}, "on_each_pair's_order": {"agree": 2, "disagree": 0, "too_close_to_tell": 1}, "mean_difference": 0.133, "mean_absolute_difference_as_percent_of_the_mean_size": 1.5, "mean_absolute_difference_in_changes_between_members_as_percent_of_their_mean_size": 23.2}, "PBEsol against r²SCAN+rVV10": {"on_each_member's_sign": {"agree": 3, "disagree": 0}, "on_each_pair's_order": {"agree": 2, "disagree": 0, "too_close_to_tell": 1}, "mean_difference": -2.53, "mean_absolute_difference_as_percent_of_the_mean_size": 6.9, "mean_absolute_difference_in_changes_between_members_as_percent_of_their_mean_size": 37.7}, "LDA against r²SCAN+rVV10": {"on_each_member's_sign": {"agree": 3, "disagree": 0}, "on_each_pair's_order": {"agree": 2, "disagree": 0, "too_close_to_tell": 1}, "mean_difference": -2.17, "mean_absolute_difference_as_percent_of_the_mean_size": 5.9, "mean_absolute_difference_in_changes_between_members_as_percent_of_their_mean_size": 65.2}, "HSE06 against r²SCAN+rVV10": {"on_each_member's_sign": {"agree": 3, "disagree": 0}, "on_each_pair's_order": {"agree": 2, "disagree": 0, "too_close_to_tell": 1}, "mean_difference": 1.87, "mean_absolute_difference_as_percent_of_the_mean_size": 6.5}}}, {"quantity": "the polarisation that reverses by the tetragonal structure, in μC/cm²", "methods_and_checks": ["DFT, from structures that the learned potential PET-MAD proposed. Each semilocal functional has its own relaxations, and any other method is a single point on those of r²SCAN+rVV10. A film is a bulk cell, strained from its own composition's stress-free polar phase. The nearest checks against measurements follow, for r²SCAN+rVV10. The polarisation by the tetragonal route, against spontaneous ones inferred from Y-doped HfO2 films: 12% off on 3 values (mark 20%). This met our marks. That polarisation, against √3 times the remanent one of (111) HfO2 films with Ce, Y or Zr: 2.1 times as large on 5 values (mark 20%); the changes are 46% off; 2 of 2 go the right way. This missed our marks. A remanent value counts only the part of a film that is polar and switches."], "members": [{"member": "Hf0.5Zr0.5O2", "r²SCAN+rVV10": 51.3, "r²SCAN": 49.2, "PBEsol": 51.6, "LDA": 53.5}, {"member": "HfO2", "r²SCAN+rVV10": 51.6, "r²SCAN": 49.5, "PBEsol": 51.7, "LDA": 53.9}, {"member": "ZrO2", "r²SCAN+rVV10": 50.9, "r²SCAN": 48.8, "PBEsol": 51.4, "LDA": 53.1}], "agreement": {"margin": 0.3, "all methods": {"on_each_member's_sign": {"agree": 3, "disagree": 0}, "on_each_pair's_order": {"agree": 0, "disagree": 0, "too_close_to_tell": 3}}, "r²SCAN against r²SCAN+rVV10": {"on_each_member's_sign": {"agree": 3, "disagree": 0}, "on_each_pair's_order": {"agree": 2, "disagree": 0, "too_close_to_tell": 1}, "mean_difference": -2.1, "mean_absolute_difference_as_percent_of_the_mean_size": 4.1, "mean_absolute_difference_in_changes_between_members_as_percent_of_their_mean_size": 0.0}, "PBEsol against r²SCAN+rVV10": {"on_each_member's_sign": {"agree": 3, "disagree": 0}, "on_each_pair's_order": {"agree": 0, "disagree": 0, "too_close_to_tell": 3}, "mean_difference": 0.3, "mean_absolute_difference_as_percent_of_the_mean_size": 0.6, "mean_absolute_difference_in_changes_between_members_as_percent_of_their_mean_size": 57.1}, "LDA against r²SCAN+rVV10": {"on_each_member's_sign": {"agree": 3, "disagree": 0}, "on_each_pair's_order": {"agree": 2, "disagree": 0, "too_close_to_tell": 1}, "mean_difference": 2.23, "mean_absolute_difference_as_percent_of_the_mean_size": 4.4, "mean_absolute_difference_in_changes_between_members_as_percent_of_their_mean_size": 14.3}}}, {"quantity": "the polarisation that reverses across the cation planes, in μC/cm²", "methods_and_checks": ["DFT, from structures that the learned potential PET-MAD proposed. Each semilocal functional has its own relaxations, and any other method is a single point on those of r²SCAN+rVV10. A film is a bulk cell, strained from its own composition's stress-free polar phase. The nearest checks against measurements follow, for r²SCAN+rVV10. The polarisation by the tetragonal route, against spontaneous ones inferred from Y-doped HfO2 films: 12% off on 3 values (mark 20%). This met our marks. That polarisation, against √3 times the remanent one of (111) HfO2 films with Ce, Y or Zr: 2.1 times as large on 5 values (mark 20%); the changes are 46% off; 2 of 2 go the right way. This missed our marks. A remanent value counts only the part of a film that is polar and switches."], "members": [{"member": "Hf0.5Zr0.5O2", "r²SCAN+rVV10": 68.7, "r²SCAN": 70.2, "PBEsol": 68.8, "LDA": 68.8}, {"member": "HfO2", "r²SCAN+rVV10": 69.4, "r²SCAN": 70.8, "PBEsol": 69.4, "LDA": 69.2}, {"member": "ZrO2", "r²SCAN+rVV10": 68.3, "r²SCAN": 69.8, "PBEsol": 68.4, "LDA": 68.5}], "agreement": {"margin": 0.3, "all methods": {"on_each_member's_sign": {"agree": 3, "disagree": 0}, "on_each_pair's_order": {"agree": 2, "disagree": 0, "too_close_to_tell": 1}}, "r²SCAN against r²SCAN+rVV10": {"on_each_member's_sign": {"agree": 3, "disagree": 0}, "on_each_pair's_order": {"agree": 3, "disagree": 0}, "mean_difference": 1.47, "mean_absolute_difference_as_percent_of_the_mean_size": 2.1, "mean_absolute_difference_in_changes_between_members_as_percent_of_their_mean_size": 9.1}, "PBEsol against r²SCAN+rVV10": {"on_each_member's_sign": {"agree": 3, "disagree": 0}, "on_each_pair's_order": {"agree": 3, "disagree": 0}, "mean_difference": 0.0667, "mean_absolute_difference_as_percent_of_the_mean_size": 0.1, "mean_absolute_difference_in_changes_between_members_as_percent_of_their_mean_size": 9.1}, "LDA against r²SCAN+rVV10": {"on_each_member's_sign": {"agree": 3, "disagree": 0}, "on_each_pair's_order": {"agree": 2, "disagree": 0, "too_close_to_tell": 1}, "mean_difference": 0.0333, "mean_absolute_difference_as_percent_of_the_mean_size": 0.2, "mean_absolute_difference_in_changes_between_members_as_percent_of_their_mean_size": 36.4}}}]}